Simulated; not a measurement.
{"formula": "KH2SCl", "space_group": "Pmma", "property": "refractive index and optical absorption", "method": {"name": "r²SCAN+rVV10 by independent particles, moved to HSE06's gap, without excitons, local fields, phonons or spin–orbit coupling", "program": "dft", "known_error": "In our tests on 54 crystals with direct gaps over 1.2 eV, it missed the refractive index measured below the gap by 3% on average, while Abbe numbers were about a quarter too high, and absorption near the edge was often only half the measured."}, "notes": ["Local fields would lower the index and the absorption most for light polarised perpendicular to its layers. In our tests on four layered semiconductors, that index less the one within the layers was 0.2 to 0.6 too high, so a large birefringence may be half the real one, and a small one many times too small or of the wrong sign.", "The remaining notes are on the crystal's structure and ground state.", "The gap in r²SCAN+rVV10 is typically 20 to 30% too narrow, by our tests."], "values": {"refractive_index_at_long_wavelengths": 1.59, "electronic_permittivity": 2.52, "refractive_index_at_589_nm": 1.61, "refractive_index_at_589_nm_by_polarisation": {"along a": 1.55, "along b": 1.62, "along c": 1.65}, "birefringence_at_long_wavelengths": 0.091, "birefringence_at_589_nm": 0.098, "abbe_number": 40, "onset_of_direct_absorption_at_1_per_μm_eV": 6.08, "onset_above_band_gap_eV": 0.41, "onset_of_direct_absorption_at_10_per_μm_eV": 6.75, "direct_absorption_at_589_nm_per_μm": 0, "efficiency_of_an_ideal_solar_cell_0.5_μm_thick_by_direct_absorption_percent": 0.0}, "structure": {"cell": {"a": 8.586, "b": 4.383, "c": 5.978}, "sites": [["K", "2a", 0, 0, 0], ["H", "4k", 0.25, 0.2221, 0.4234], ["S", "2e", 0.25, 0, 0.5812], ["Cl", "2f", 0.25, 0.5, 0.08]], "relaxed_in": "r²SCAN+rVV10", "starting_structure": "a calculated one, made by putting other elements into a structure from the Materials Project or the Crystallography Open Database and relaxing it with the learned potential PET-OMat"}, "ground_state": {"method": "r²SCAN+rVV10", "program": "dft", "energy_above_hull_meV_per_atom": 39, "magnetic_order": "none"}, "notes_on_the_results": {"notes": ["Every transition is moved up by 0.82 eV, which makes the least direct gap 5.70 eV, as in HSE06. The band gap in HSE06 is 5.66 eV, and without phonons nothing is absorbed between the two.", "The transition across r²SCAN+rVV10's least direct gap, at Γ, is weak: its Kane energy 2|p|²/m is 0.58 eV, as a mean over polarisations (1.7 along a, 0.00 along b and 0.00 along c). The first transition at that point whose mean Kane energy is 1 eV or more lies 0.40 eV higher.", "Direct absorption that is under 1 per μm, but can still matter in a thick piece, begins at the least direct gap of 5.70 eV.", "Some polarisation reaches 1 per μm at 5.75 eV, and at 6.39 eV all of them do, a spread of 0.64 eV. By axis, it is first reached at 5.75 eV along a, 6.39 eV along b and 6.10 eV along c.", "Up to 13 eV, the mean ε₂, smoothed by 0.1 eV, has peaks of 3.3 at 7.5 eV, 3.3 at 9.3 eV and 3.9 at 11.9 eV.", "The onsets share the error of HSE06's gap. In our tests on crystals other than halides to which it gave 4 to 6 eV, HSE06 missed 14 measured band gaps by 0.4 eV on average, nearly always too narrow, and 28 edges of absorption by as much, either way."]}, "run_times": {"this_property": ["HSE06 single point with band energies (10 atoms, 32 k-points, bands at 1 k-point): 12 s on 16 vCPUs (Intel Xeon).", "r²SCAN+rVV10 single point with independent-particle optics (10 atoms, 80 k-points, 40-point k-mesh for the optics, 67 bands, k·p interpolation between the k-points): 45 s on 4 vCPUs (Intel Xeon).", "r²SCAN+rVV10 single point with independent-particle optics (10 atoms, 80 k-points, 1 k-point for the optics, 25 empty bands): 22 s on 4 vCPUs (Intel Xeon).", "Together these used 7.7 vCPU-minutes."]}}